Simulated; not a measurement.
{"formula": "Hf3GaC", "space_group": "Cmcm", "property": "Raman spectrum", "method": {"name": "harmonic modes at Γ, from force constants by perturbation theory in r²SCAN", "program": "The DFT code, with our own scripts for the modes and their symmetries", "known_error": "In our tests on 8 metals, half of 23 measured Raman lines were met within 2.1%, but three were 13 to 15% off."}, "notes": ["The lines' areas aren't calculated.", "The k-points can move a metal's low modes far: in our tests a denser mesh raised one by half in one metal, and made a large imaginary one real in another.", "The values leave out spin–orbit coupling."], "caution": "Some of these results are doubtful; see the notes after them.", "values": {"lines_allowed_by_symmetry": 12, "strongest_line_cm-1": null, "strongest_line_percent_of_area": null, "strongest_line_efficiency_1e-9_per_cm_per_sr": null, "total_efficiency_1e-9_per_cm_per_sr": null, "lines": [{"frequency_cm-1": 91, "symmetry": "Ag", "kinetic_energy_and_motion": "Hf 100%"}, {"frequency_cm-1": 107, "symmetry": "B1g", "kinetic_energy_and_motion": "Hf 79%, Ga 21%"}, {"frequency_cm-1": 119, "symmetry": "Ag", "kinetic_energy_and_motion": "Hf 70%, Ga 30%"}, {"frequency_cm-1": 122, "symmetry": "B3g", "kinetic_energy_and_motion": "Hf 94%"}, {"frequency_cm-1": 131, "symmetry": "B2g", "kinetic_energy_and_motion": "Hf 100%"}, {"frequency_cm-1": 137, "symmetry": "B3g", "kinetic_energy_and_motion": "Hf 92%"}, {"frequency_cm-1": 137, "symmetry": "B1g", "kinetic_energy_and_motion": "Hf 99%"}, {"frequency_cm-1": 168, "symmetry": "B3g", "kinetic_energy_and_motion": "Hf 58%, Ga 42%"}, {"frequency_cm-1": 172, "symmetry": "B1g", "kinetic_energy_and_motion": "Ga 79%, Hf 21%"}, {"frequency_cm-1": 181, "symmetry": "Ag", "kinetic_energy_and_motion": "Hf 86%"}, {"frequency_cm-1": 204, "symmetry": "Ag", "kinetic_energy_and_motion": "Ga 56%, Hf 44%"}, {"frequency_cm-1": 208, "symmetry": "B3g", "kinetic_energy_and_motion": "Hf 56%, Ga 44%"}], "optical_modes_by_where_symmetry_allows_them": {"Raman": "4Ag + 3B1g + B2g + 4B3g", "infrared": "5B1u + 5B2u + 3B3u", "neither Raman nor infrared": "2Au"}}, "structure": {"cell": {"a": 3.366, "b": 11.342, "c": 8.88}, "sites": [["Hf", "4c", 0, 0.0477, 0.25], ["Hf", "8f", 0, 0.371, 0.046], ["Ga", "4c", 0, 0.748, 0.25], ["C", "4a", 0, 0, 0]], "relaxed_in": "r²SCAN", "starting_structure": "a calculated one, made by putting other elements into a structure from the Materials Project or the Crystallography Open Database and relaxing it with the learned potential PET-OMat"}, "ground_state": {"method": "r²SCAN", "program": "dft", "energy_above_hull_meV_per_atom": 0, "magnetic_order": "none"}, "notes_on_the_results": {"notes": ["In r²SCAN the crystal has no gap, so any laser would be in resonance.", "A separate calculation of its harmonic spectrum, by frozen waves, found no imaginary mode at its own wavevectors."]}, "run_times": {"this_property": ["r²SCAN DFPT Γ-point phonons with their ground state (10 atoms, 576 k-points): 22 min on 16 vCPUs (AMD EPYC)."]}}